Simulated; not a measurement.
{"property": "capture of carriers at a defect's level", "host": "β-Ga₂O₃", "formula": "Ga2O3", "space_group": "C2/m", "defect": "Hf on a site of Ga next to a vacancy of Ga", "symbol": "Hf_Ga–v_Ga", "level": "(-1/-2)", "lies_on": "site 1 of Ga's 2 kinds (4 O at a mean 1.84 Å in the crystal) and site 1 of Ga's 2 kinds (4 O at a mean 1.84 Å in the crystal)", "method": "Every value is calculated by DFT, and not measured, in our plane-wave PAW DFT code. Each is under its method's name: the screened hybrid HSE06; DD-r²SCAN, which is r²SCAN with a share of 1/ε∞ = 0.265 of unscreened exact exchange; the middle-range hybrid HISS; or plain r²SCAN, whose gap is too narrow. The cell has 170 sites, on r²SCAN's lattice, with one mean-value k-point and smooth cutoffs centred on 510 eV (HSE06 and HISS) and 540 eV (DD-r²SCAN and r²SCAN). Each charge's start came from a search of many sites, shapes and spins in r²SCAN and HSE06, on an earlier build, or from further HSE06 relaxations that bettered it. HSE06 relaxed those starts. To find two states that a downhill path joins, one charge's structure is then given the other charge and relaxed. Each method relaxed both states at those spins, and followed each along the line through the minima, with closed shells kept unpolarised. Lower electronic states were searched for at both minima's structures, and not at the other points. The points take a looser SCF tolerance than the default, which moved a test's energy by under 0.2 meV. Where the carrier leaves its orbital on the defect, the difference of the two curves is extended as a straight line. Levels have Kumagai and Oba's correction (Phys. Rev. B 89, 195205), and count from that method's own band edges. The ions beyond the cell are added, as a second vibration that a point charge displaces, to the relaxation energies, Huang–Rhys factors, light, barriers and cross-sections. Cross-sections follow Alkauskas, Yan and Van de Walle (Phys. Rev. B 90, 075202), on each method's anharmonic curves. All take HSE06's electron–phonon coupling with the bands within 26 meV of the edge, uncorrected for the cell's charge, and a point charge's Sommerfeld factor at HSE06's harmonic mean mass. That analysis is by our own code. There is no spin–orbit coupling, dispersion term, vibrational entropy or narrowing of the gap by vibrations.", "lab_check": {"result": "This kind missed most of the marks that were set before it was compared with measurements. Only its levels passed. The figures are HSE06's, mostly for Si, Ge and GaN, and no gate oxide or silicon nitride was checked.", "levels": "Passed in HSE06 and DD-r²SCAN, and missed in the other two. 55 of 57 were found, and missed by 0.13 eV on average (10% of the gap), and by up to 0.67. DD-r²SCAN's missed by 0.13, HISS's by 0.18 and r²SCAN's by 0.28. Differences within a host missed by 0.14 eV, which is 90% of their mean size, though those over 0.2 eV had the right sign in 93% of pairs. The only three in oxides (Ga₂O₃ and ZnO) were all about 0.4 eV too shallow (34 to 71% of their depth). HSE06's gaps of GaN and AlN are 8% too narrow, and the other hybrids' 5 to 16% too wide. Oxides' gaps may be further off.", "relaxation_energies": "Missed. 20 were too large by 0.17 eV on average (53% of the measured mean), as an offset and not a factor, and the other hybrids' were larger still. In GaN about 0.07 eV of that comes from how the measured ones are defined. Changes within a host were good to 28%, and those over 0.1 eV had the right sign in 96% of pairs. Ten phonon energies were 37% too low, largely as they leave out the ions beyond the cell.", "light": "Missed. All 16 energies were too low, by 0.45 eV on average (17%; DD-r²SCAN's missed by 12% and HISS's by 11%) and by up to 1.3 in ZnO, though changes over 0.2 eV within a host all had the right sign. Ten widths in GaN were within 11% on average, but their order was unreliable.", "cross_sections": "Missed badly. 30 of 44 got a value. The 16 that release under three times their relaxation energy were off by a median factor of 10, and by up to 10⁵. The other 14 were off by a median factor of about 6,000, and by up to 10¹⁰ or more, nearly all too low, as were all 7 at attractive centres.", "barriers": "Missed. The cross-sections' own had a value for only 11, which missed by 0.02 eV on average, or as much as their size. Of the 16 classical barriers on the curves, 8 were under 0.1 eV, and the rest were 0.12 to 2.3 eV. So a high barrier or a small cross-section here doesn't show that the real capture is slow."}, "known_error": "A random sample, of 69 levels of 25 defects, was repeated in HSE06 in a cell about twice as large, at one k-point. In gaps over 2 eV the levels moved by 0.3% of the gap on average, the relaxation energies by 1.5% of their mean and the barriers by 5% of theirs. In narrower gaps those were 1.3%, 7% and 27%, the last mostly in a few cases. Cross-sections typically moved under twofold, but at worst by over 10⁵ (in Ge). By the later, fuller set of those repeats, about one in nine distances between the minima, and one in seven Huang–Rhys factors, moved by 10% or more. Searching 26 crossings in all coordinates changed their barriers by about 20% of their mean, and lowered 5 by over 0.1 eV. In a small cell, VASP's HSE06 repeated 172 sums of the two relaxation energies to 0.3% of their mean in the wider gaps, and to 0.5% in the narrower. In one more it ended in another electronic state, and was 55% higher. A barrier that rests on an extended curve is rough. Searching 61 defects again, with three times the random moves, found a lower state at 7 of their 183 stable charges (4%).", "definitions": "Q is the mass-weighted distance along the straight line from the higher charge's minimum (x = 0) to the lower's (x = 1). A charge's relaxation energy is its energy at the other's structure above its own minimum. Its phonon energy is from the cell's curvature along Q about that minimum, and its Huang–Rhys factor counts the phonons in its relaxation. A barrier on the curves is the least classical energy at which the two states meet, with the carrier at its band's edge. Tunnelling or a crossing off the line can make a real activation energy far lower, and a repulsive centre's field adds to it. Marcus's is (released − λ)²/4λ, for the mean relaxation energy λ, where the two are within twofold. A capture is inverted if it releases more than the final charge's relaxation energy. Light's energies are vertical ones, between the level and that band's edge. They're given where they lie in the gap and both charges keep the carrier on the defect, and don't show that it glows. A width is at half height, for a Gaussian. It takes one vibration along the line for all those in the cell, and so is narrower than they would give wherever soft and stiff ones both take part. A cross-section is for direct capture by many phonons alone, into one final structure, and is the coefficient over √(3kT/m), with the density-of-states mass. It leaves out capture through excited or hydrogen-like states, other vibrations, Auger capture and light, so a real one can be far larger. The carrier is taken to be in its band, though many oxides trap holes by themselves. A host's atom between the sites, with an empty site beside it, has sometimes just swung aside by about 1 Å, with its bonds whole. A small v is a vacancy.", "notes_with_values_in_HSE06_unless_they_name_another_method": ["In this host HSE06 traps a hole with no defect, about 0.24 eV from its band's edge. So a defect binds one only by as much as its level is deeper than that.", "Some of these results are doubtful; see the notes after them."], "band_gap_eV": {"HSE06": 4.21, "DD-r²SCAN": 5.54, "HISS": 5.39, "r²SCAN": 3.02}, "level_above_valence_band_eV": {"HSE06": 2.19, "DD-r²SCAN": 3.04, "HISS": 2.88, "r²SCAN": 1.33}, "distance_between_the_minima_u½Å": {"HSE06": 2.65, "DD-r²SCAN": 2.67, "HISS": 2.75, "r²SCAN": 2.54}, "longest_move_of_an_atom_Å": {"HSE06": 0.18, "DD-r²SCAN": 0.18, "HISS": 0.19, "r²SCAN": 0.17}, "part_of_each_relaxation_energy_from_ions_beyond_the_cell_eV": 0.3, "states": [{"charge": -1, "net_spin_μB": 1, "structure_in_HSE06": "One Hf lies between the sites, with 6 O at 2.05 to 2.08 Å. A 4-fold site of Ga is empty, 1.86 Å from the Hf. A 4-fold site of Ga is empty, 1.75 Å from the Hf. The two empty sites are 3.61 Å apart.", "relaxation_energy_eV": {"HSE06": 1.14, "DD-r²SCAN": 1.35, "HISS": 1.41, "r²SCAN": 0.7}, "phonon_energy_meV": {"HSE06": 33, "DD-r²SCAN": 34, "HISS": 34, "r²SCAN": 30}, "Huang_Rhys_factor": {"HSE06": 29.0, "DD-r²SCAN": 35.0, "HISS": 36.0, "r²SCAN": 17.0}}, {"charge": -2, "net_spin_μB": 0, "structure_in_HSE06": "One Hf lies between the sites, with 6 O at 2.06 to 2.07 Å. A 4-fold site of Ga is empty, 1.80 Å from the Hf. A 4-fold site of Ga is empty, 1.80 Å from the Hf. The two empty sites are 3.61 Å apart.", "relaxation_energy_eV": {"HSE06": 1.33, "DD-r²SCAN": 1.41, "HISS": 1.46, "r²SCAN": 1.2}, "phonon_energy_meV": {"HSE06": 37, "DD-r²SCAN": 38, "HISS": 38, "r²SCAN": 36}, "Huang_Rhys_factor": {"HSE06": 31.0, "DD-r²SCAN": 33.0, "HISS": 34.0, "r²SCAN": 29.0}}], "electron_capture": {"reaction": "Hf_Ga–v_Ga(-1) + e⁻ → Hf_Ga–v_Ga(-2)", "centre": "repulsive", "energy_released_eV": {"HSE06": 2.02, "DD-r²SCAN": 2.5, "HISS": 2.51, "r²SCAN": 1.69}, "barrier_on_the_curves_eV": {"HSE06": 0.09, "r²SCAN": 0.05}, "Marcus's_barrier_eV": {"HSE06": 0.12, "DD-r²SCAN": 0.23, "HISS": 0.2, "r²SCAN": 0.15}, "emitted_light_eV": {"HSE06": 0.68, "DD-r²SCAN": 1.09, "HISS": 1.05, "r²SCAN": 0.49}, "its_width_at_0_K_eV": {"DD-r²SCAN": 0.58, "HISS": 0.59}, "absorbed_light_that_frees_the_carrier_eV": {"HSE06": 3.16, "DD-r²SCAN": 3.85, "HISS": 3.91, "r²SCAN": 2.39}, "direct_multiphonon_cross_section_at_300_K_cm²": {"HSE06": 4.7e-19, "DD-r²SCAN": 3.1e-20, "HISS": 5.1e-20, "r²SCAN": 9.1e-19}, "its_range_among_the_hybrids_in_decades": 1.2, "in_HSE06": {"coupling_eV_per_u½Å": 0.022, "coupling_taken_at": "Hf_Ga–v_Ga(-1)", "Sommerfeld_factor_at_300_K": 0.029, "coefficient_at_300_K_cm³_per_s": 1e-11, "cross_section_cm²": {"150 K": 7.3e-20, "450 K": 1.3e-18}, "its_activation_energy_near_300_K_eV": 0.07}}, "hole_capture": {"reaction": "Hf_Ga–v_Ga(-2) + h⁺ → Hf_Ga–v_Ga(-1)", "centre": "attractive", "energy_released_eV": {"HSE06": 2.19, "DD-r²SCAN": 3.04, "HISS": 2.88, "r²SCAN": 1.33}, "barrier_rests_on_an_extended_curve_in": "HSE06, DD-r²SCAN and HISS", "Marcus's_barrier_eV": {"HSE06": 0.18, "DD-r²SCAN": 0.5, "HISS": 0.37, "r²SCAN": 0.04}, "emitted_light_eV": {"HSE06": 1.05, "DD-r²SCAN": 1.69, "HISS": 1.48, "r²SCAN": 0.63}, "its_width_at_0_K_eV": {"DD-r²SCAN": 0.58, "HISS": 0.59, "r²SCAN": 0.4}, "absorbed_light_that_frees_the_carrier_eV": {"HSE06": 3.53, "DD-r²SCAN": 4.45, "HISS": 4.34, "r²SCAN": 2.53}, "doubts_on_the_cross_section": "An attractive centre often captures much faster through its hydrogen-like states.", "direct_multiphonon_cross_section_at_300_K_cm²": {"HSE06": 4e-15, "DD-r²SCAN": 7.2e-19, "HISS": 2e-17, "r²SCAN": 5.4e-15}, "its_range_among_the_hybrids_in_decades": 3.7, "in_HSE06": {"coupling_eV_per_u½Å": 0.017, "coupling_taken_at": "Hf_Ga–v_Ga(-1)", "Sommerfeld_factor_at_300_K": 56.0, "coefficient_at_300_K_cm³_per_s": 2.4e-08, "cross_section_cm²": {"150 K": 2.9e-15, "450 K": 6.6e-15}, "its_activation_energy_near_300_K_eV": 0.03}}, "agreement_between_methods": {"the_level_lies": {"in the gap's upper half": "HSE06, DD-r²SCAN and HISS", "in the gap's lower half": "r²SCAN"}, "the_lower_barrier_on_the_curves_is": {"the electron's": "HSE06, DD-r²SCAN, HISS and r²SCAN"}, "the_electron's_capture_is": {"inverted": "HSE06, DD-r²SCAN, HISS and r²SCAN"}, "the_hole's_capture_is": {"inverted": "HSE06, DD-r²SCAN, HISS and r²SCAN"}, "range_of_λ_among_the_hybrids_as_percent_of_its_mean": 15}, "atoms_in_HSE06": {"orbital_that_takes_the_carrier": "By Löwdin's projections at x = 0.5 and one k-point, which can make like atoms differ, it has 83% on O4 (mostly p), and 1% on the half of the atoms that is furthest from the defect.", "bonds_and_near_distances_that_change_most_Å_from_-1_to_-2": ["O9–Ga1 2.294 → 2.094", "Ga3–O12 2.027 → 2.206", "Ga2–O4 1.987 → 1.829", "O4–Ga3 1.979 → 1.821", "Ga2–O11 1.989 → 2.094", "O4–O1 3.049 → 3.136", "O10–Ga4 2.098 → 2.018", "O4–O2 3.063 → 3.137", "O2–O1 2.993 → 3.062"], "shortest_distances_between_a_vacancy's_neighbours_Å": ["O–O 2.99 → 3.06 (3.04 in the perfect crystal)", "O–O 3.09 → 3.06 (3.04 in the perfect crystal)", "O–O 3.07 → 3.10 (2.96 in the perfect crystal)", "O–O 3.07 → 3.10 (2.96 in the perfect crystal)", "O–O 3.05 → 3.14 (2.95 in the perfect crystal)", "O–O 3.06 → 3.14 (2.95 in the perfect crystal)"], "columns": "atom | place at x = 0, in Å from the defect's middle | move to x = 1, in Å | moments at x = 0 and 1, in μB | Bader charges likewise", "about_those_places": "The cell is periodic, and some of these atoms lie nearer to each other, or to the defect's middle, by their images in the next cell than by these places."}, "curves_in_HSE06": {"columns": "x | Q in u½Å | the cell's energy in eV above its own minimum, of Hf_Ga–v_Ga(-1) | of Hf_Ga–v_Ga(-2). Brackets mark a point that the curve leaves out, as one charge's electrons are changing their state there or before it, and a dash one that wasn't obtained.", "points": ["-1.70 | -4.50 | 2.613 | 6.381", "-1.25 | -3.31 | 1.404 | 4.639", "-0.81 | -2.16 | 0.598 | 3.144", "-0.39 | -1.03 | 0.136 | 1.916", "0.00 | 0.00 | 0.000 | 1.036", "0.25 | 0.66 | 0.058 | 0.599", "0.50 | 1.33 | 0.235 | 0.274", "0.75 | 1.99 | 0.532 | 0.071", "1.00 | 2.65 | (0.845) | 0.000", "1.35 | 3.59 | (1.059) | 0.154", "1.69 | 4.49 | – | 0.619", "2.02 | 5.37 | – | 1.422", "2.35 | 6.24 | – | 2.627"]}, "host_crystal": {"primitive_cell_Å": ["0.0000 3.0398 0.0000", "-1.3888 0.0000 5.6410", "6.1283 -1.5199 0.0022"], "supercell_matrix": [[-2, -2, -1], [-4, 1, 0], [1, -1, -2]], "nearest_image_Å": 12.6, "means_over_directions_in_r²SCAN": {"optical_permittivity": 3.78, "static_permittivity": 11.0, "mean_longitudinal_optical_phonon_meV": 80}, "masses_of_one_band_and_valley_in_HSE06": {"electron": {"density_of_states": 0.27, "harmonic_mean": 0.27}, "hole": {"density_of_states": 3.7, "harmonic_mean": 3.6}}}, "notes_on_the_results": {"notes_with_values_in_HSE06_unless_they_name_another_method": ["In Hf_Ga–v_Ga(-1), Hf has left its site.", "Hf_Ga–v_Ga(-1) is never the lowest charge (a negative U), by at least 0.06 eV: 0 and -2 are equal at 1.84 eV from the valence band's edge.", "This Hf_Ga–v_Ga(-2) lies 0.41 eV above the lowest that was found at that charge, and so is metastable. The level between the two charges' lowest states is at 1.79 eV from the valence band's edge.", "In Hf_Ga–v_Ga(-2), Hf has left its site.", "In HSE06 the carrier changes its orbital on the defect between the minima. The curves keep to one orbital, so barriers beyond that change are less sure.", "In r²SCAN the carrier moves to other atoms on the way to the valence band, and the curves follow it. Its first orbital might give a lower barrier."]}, "run_times": ["HSE06 relaxation and search for lower electronic states in our DFT code, 4 runs (169 atoms): 24 to 47 s each on one H100.", "HSE06 in our DFT code: both charges' relaxations, the points of both curves, and the searches for lower electronic states (169 atoms): 234 s on one H100.", "HSE06 relaxation of the perfect supercell, and band edges in the primitive cell, in our DFT code (170 atoms): 19 s on one H200.", "HSE06 electron–phonon couplings with the band edges in our DFT code (169 atoms): 168 s on one H100.", "DD-r²SCAN in our DFT code: both charges' relaxations, the points of both curves, and the searches for lower electronic states (169 atoms): 286 s on one H100.", "DD-r²SCAN relaxation of the perfect supercell, and band edges in the primitive cell, in our DFT code (170 atoms): 17 s on one H200.", "HISS in our DFT code: both charges' relaxations, the points of both curves, and the searches for lower electronic states (169 atoms): 344 s on one H100.", "HISS relaxation of the perfect supercell, and band edges in the primitive cell, in our DFT code (170 atoms): 51 s on one H200.", "r²SCAN in our DFT code: both charges' relaxations, the points of both curves, and the searches for lower electronic states (169 atoms): 889 s on 32 vCPUs (Intel Xeon 6975P-C).", "r²SCAN relaxation of the perfect supercell, and band edges in the primitive cell, in our DFT code (170 atoms): 20 s on 32 vCPUs (AMD EPYC)."]}